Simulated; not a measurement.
{"formula": "Ba2SbO5", "space_group": "Pnma", "property": "magnetic ground state among collinear orders", "method": {"name": "r²SCAN", "program": "dft", "known_error": "On oxides and halides that come out as metals without a U in our tests, it told rightly whether a magnet has a net moment or is an antiferromagnet in 25 of 44, and gave moments to 32 of 38 that have no magnetic order. Its competing phases and elements may have used any of our builds. Put on one zero, their energies agreed within 0.13 meV per atom in nine of ten, but about one magnetic run in fifty ended in another state."}, "notes": ["The moments are spins alone, and a site's is that within a sphere whose radius is about 0.4 of its atom's shortest bond.", "A label such as O1 counts that element's sites, in the structure's order.", "The values with spin–orbit coupling rest on a further run, with no atom moved and the spins started along c. All the others leave it out.", "r²SCAN can give a metal moments that are too large, or that the real one lacks, and can choose the wrong order."], "caution": "Some of these results are doubtful; see the notes after them.", "values": {"magnetic_order": "ferromagnetic", "kind_of_order_is_decided_in_this_method": true, "net_moment_μB_per_formula_unit": 1.0, "magnetisation_T": 0.092, "site_moments_μB": {"O1": 0.12, "O2": 0.07, "O3": 0.21, "O4": 0.28}, "spin_polarisation_at_fermi_level_percent": -100, "whole_band_gap_of_the_insulating_spin_eV": 4.13, "with_spin_orbit": {"sizes_of_spin_moments_μB": {"O": {"from": 0.07, "to": 0.28}}, "net_spin_moment_μB_per_formula_unit": 1.0}, "without_it_on_the_same_k_points": {"sizes_of_spin_moments_μB": {"O": {"from": 0.07, "to": 0.28}}, "net_spin_moment_μB_per_formula_unit": 1.0}, "list_of_orders": [{"order": "parallel spins", "energy_meV_per_magnetic_atom": 0}, {"order": "spins opposed in all of the O3–O4 pairs at 2.84 Å, none of the O4–O4 pairs at 2.92 Å, none at 3.84 Å and all at 4.83 Å", "energy_meV_per_magnetic_atom": 9.2}, {"order": "spins opposed in none of the O4–O4 pairs at 2.92 Å, all at 3.84 Å and none at 4.83 Å (0.3 μB on only 2/3 of the O)", "energy_meV_per_magnetic_atom": 9.4}]}, "structure": {"cell": {"a": 7.533, "b": 5.766, "c": 11.638}, "sites": [["Ba", "4c", 0.015, 0.25, 0.2213], ["Ba", "4c", 0.3399, 0.25, 0.9174], ["Sb", "4c", 0.3322, 0.25, 0.5617], ["O", "4a", 0, 0, 0], ["O", "4c", 0.2165, 0.25, 0.4106], ["O", "4c", 0.4773, 0.25, 0.6997], ["O", "8d", 0.175, 0.0032, 0.62]], "relaxed_in": "r²SCAN", "starting_structure": "a calculated one from the Alexandria database"}, "ground_state": {"method": "r²SCAN", "program": "dft", "energy_above_hull_meV_per_atom": 104}, "notes_on_the_results": {"notes": ["By their coarse meshes of k-points, the list's energies can be several meV off.", "The polarisation is averaged over about 0.1 eV, and is negative since it favours the minority spin.", "This is the lowest state found from 14 collinear starts. The list's distances and energies, per magnetic atom, are from rougher runs with fewer k-points, on the structure relaxed from parallel spins. With the two compared states relaxed and with the full k-points, the best other state (spins opposed in none of the O4–O4 pairs at 2.92 Å, all at 3.84 Å and none at 4.83 Å) lies 7.8 meV per magnetic atom higher. The list leaves out further states, from +11.3 up. The atoms that count as magnetic here are 3/5 of the O.", "The ground state's Fermi level lies about 0.5 eV below a gap of about 3.4 eV, with 4 holes between them for every 32 atoms. It is a half-metal, with its gap in the majority spin. The crystal's carriers and moments are those of holes in its anions' p bands. A functional without exact exchange spreads such holes too far, and so can a hybrid on the same symmetric structure. A real crystal would probably trap them, on single anions or in bonds between two, and not be a magnetic metal."]}}